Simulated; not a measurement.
{"formula": "CaMgZn", "space_group": "P4/nmm", "property": "optical response and colour of a metal", "method": {"name": "r²SCAN", "program": "dft", "known_error": "In our tests on 21 metals, its reflectance near 633 nm missed the measured one by 4 percentage points in the median, but by 19 to 28 in copper, TiN and AuAl₂, and in an earlier test by 38 in VN."}, "notes": ["The spectrum is that of independent particles, without local fields or spin–orbit coupling. The free electrons' damping isn't calculated, but taken as 0.1 eV. The transitions between bands are smeared by 0.1 eV, and their lifetimes, which would smooth peaks and dips, are left out.", "A reflectance is a flat surface's at normal incidence, and the colour is that of its mirror reflection in daylight. They and ε are means over polarisations. The film is free-standing and has that mean ε, and the sunlight is AM1.5G. The sphere is far smaller than the wavelength, and a value for a range is a mean over photon energy.", "The lowest plasmon is taken as the first energy at which ε₁ rises through zero with an ε₂ under 2, or under 5 if that zero is sharp. The strongest peak of energy loss can lie far higher. Over 8 eV ε₁ often grazes zero, so the plasmon can be many eV wide, and another zero could have counted. Its energy hasn't been tested against measurement."], "structure": {"origin_choice": 2, "cell": {"a": 4.379, "c": 7.761}, "sites": [["Ca", "2c", 0.25, 0.25, 0.35], ["Mg", "2a", 0.75, 0.25, 0], ["Zn", "2c", 0.25, 0.25, 0.7656]], "relaxed_in": "r²SCAN", "starting_structure": "a calculated one from the Alexandria database"}, "values": {"unscreened_plasma_energy_of_free_electrons_eV": 5.58, "least_unscreened_plasma_energy_over_polarisations_eV": 3.6, "polarisation_of_plasmon_and_onset": "across c", "lowest_plasmon_eV": 10.67, "interband_onset_eV": null, "reflectance_percent": {"450 nm": 65, "550 nm": 76, "633 nm": 79, "650 nm": 79}, "permittivity_at_633_nm": {"ε1": -16, "ε2": 10}, "interband_ε2": {"0.5 eV": 69, "0.75 eV": 35, "1 eV": 21, "1.25 eV": 22, "1.5 eV": 23, "2 eV": 9.1, "3 eV": 5.0, "5 eV": 3.2}, "plasmonic_quality_−ε1/ε2_at_633_nm": 1.5, "colour_CIELAB": {"L*": 90, "a*": -1, "b*": 8, "C*": 9}, "sunlight_absorbed_by_an_opaque_piece_percent": 24, "daylight_through_a_10_nm_film_percent": 40, "width_of_hyperbolic_range_eV": 0.0, "absorption_of_a_small_sphere_in_water_um2_per_um3": {"400 to 700 nm": 30, "700 to 1350 nm": 3.5}, "mean_interband_ε2_from_800_to_2500_nm": 30}, "ground_state": {"method": "r²SCAN", "program": "dft", "energy_above_hull_meV_per_atom": 27, "magnetic_order": "none"}, "notes_on_the_results": {"notes": ["The free electrons' plasma energy is 5.58 eV (6.3 across c and 3.6 along c). The plasmon is given for light polarised across c, where the crystal conducts best. With the transitions between bands, the lowest plasmon lies at 10.67 eV, where that polarisation's ε₁ rises through zero and ε₂, with the free electrons' part, is 0.26.", "For light polarised across c, the ε₂ of the transitions between bands is already over 1 at 0.3 eV, the lowest energy that is looked at, so no onset is given. A clear window, in which it stays under 1 just above the plasmon, is looked for only where the plasmon lies under 5 eV.", "At 633 nm, depending on the polarisation, it reflects 83% across c and 73% along c, a contrast of 9 points by the unrounded values.", "The absorption of a small sphere of it in water has no strong, clear peak between 0.5 and 5 eV, but rises to 128 μm² per μm³ by 5 eV. The sphere's plasmon needs ε₁ near −3.5 and a small ε₂.", "The remaining notes are on the crystal's structure and ground state.", "Another structure of this formula, one from Alexandria in space group Pnma, lies 10 meV per atom below the crystal."]}, "run_times": {"this_property": ["r²SCAN single point with independent-particle optics (6 atoms, 384 k-points, 192-point k-mesh for the optics, 86 bands, k·p interpolation between the k-points): 51 s on 4 vCPUs (Intel Xeon)."]}}